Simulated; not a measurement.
{"formula": "YAu6Zn6", "space_group": "Immm", "property": "Mössbauer parameters", "of": {"nucleus": "197Au"}, "method": {"name": "r²SCAN", "program": "dft", "known_error": "Those of linear gold(I) were 11 to 38% too small, and those of square-planar gold(III) up to 1.9 mm/s off, most of all where the measured one is near zero."}, "notes": ["Spin–orbit coupling is left out, which can move the gradients at and beside Au. In our tests it moved some heavy elements' by next to nothing, and Bi's in Bi₂Se₃ by over half.", "The line was fitted to shifts from −1.47 to +2.45 mm/s, so one outside that range may be further off."], "caution": "Some of these results are doubtful; see the notes after them.", "structure": {"cell": {"a": 5.191, "b": 8.957, "c": 9.314}, "sites": [["Y", "2a", 0, 0, 0], ["Au", "4g", 0, 0.3345, 0], ["Au", "4i", 0, 0, 0.3399], ["Au", "4j", 0.5, 0, 0.1755], ["Zn", "4h", 0, 0.2584, 0.5], ["Zn", "8k", 0.25, 0.25, 0.25]], "relaxed_in": "r²SCAN", "starting_structure": "a calculated one from the Open Quantum Materials Database"}, "values": {"sites": {"Au1": {"isomer_shift_mm_per_s": null, "quadrupole_splitting_mm_per_s": 0.87, "Vzz_1e21_V_per_m2": 8.19, "asymmetry": 0.07, "Vzz_axis": "along b (along its bonds to Au and Y)"}, "Au2": {"isomer_shift_mm_per_s": null, "quadrupole_splitting_mm_per_s": 0.83, "Vzz_1e21_V_per_m2": 7.69, "asymmetry": 0.29, "Vzz_axis": "along a"}, "Au3": {"isomer_shift_mm_per_s": null, "quadrupole_splitting_mm_per_s": -1.51, "Vzz_1e21_V_per_m2": -13.7, "asymmetry": 0.5, "Vzz_axis": "along b"}}}, "ground_state": {"method": "r²SCAN", "program": "dft", "energy_above_hull_meV_per_atom": 9, "magnetic_order": "none"}, "notes_on_the_results": {"notes": ["The parameters are for atoms at rest. Velocities are for the γ ray of 77.3 keV. The splitting has the sign of eQVzz, for the ground level's tabulated quadrupole moment Q of +547 mb (Stone, IAEA, INDC(NDS)-0833, 2021). A site's number counts its element's sites in the structure's order.", "At Au1 the isomer shift comes out as +3.15 mm/s.", "At Au1, a coarser mesh of k-points changes the quadrupole splitting by 0.05 mm/s.", "At Au2 the isomer shift comes out as +2.03 mm/s.", "At Au2, a coarser mesh of k-points changes the quadrupole splitting by 0.10 mm/s.", "At Au3 the isomer shift comes out as +3.28 mm/s.", "At Au3, a coarser mesh of k-points changes the quadrupole splitting by 0.11 mm/s.", "By Löwdin's projections in the DFT code, Au1's d orbitals hold 9.76 electrons, and dxy + dx²−y² − (dxz + dyz)/2 − dz² is +0.02, with z along the axis of Vzz; Au2's d orbitals hold 9.76 electrons, and dxy + dx²−y² − (dxz + dyz)/2 − dz² is −0.03, with z along the axis of Vzz; Au3's d orbitals hold 9.73 electrons, and dxy + dx²−y² − (dxz + dyz)/2 − dz² is +0.02, with z along the axis of Vzz. These counts move charge from anions to cations, so they compare only between sites with like neighbours, and to about 0.03 electron. A positive imbalance makes Vzz more positive, but uneven p orbitals, which aren't counted, often outweigh it.", "The isomer shift is against a source in Pt, from the density at the nucleus by a straight line that is fitted to the measured shifts of 12 sites. It misses those by nearly a fifth of their range, so the shift isn't given as a value.", "The remaining notes are on the crystal's structure and ground state.", "The crystal lies 9 meV per atom above another structure of this formula, one from Alexandria in space group P6/mmm."]}, "run_times": {"this_property": ["r²SCAN single point with electric field gradients (13 atoms, 864 k-points): 2.8 min on 4 vCPUs (Intel Xeon).", "r²SCAN single point with electric field gradients on a coarser k-mesh as a check (13 atoms, 500 k-points): 39 s on 4 vCPUs (Intel Xeon).", "r²SCAN single point (13 atoms, 500 k-points): 11 s on 16 vCPUs (AMD EPYC).", "Together these used 17 vCPU-minutes."]}}